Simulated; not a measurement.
{"material": "amorphous SiO₂/largely crystalline HfO₂ with an oxide layer of 75% Al and 25% Te", "family": "dipole layers between amorphous silica and largely crystalline hafnia", "design": {"dopant": "Al", "codopant": "Te", "share": 25}, "added_cations_1e14_per_cm2": {"Al": 5.44, "Te": 1.81}, "method": "Learned potentials made this structure. NEP89 quenched the two films, and PET-MAD relaxed them, and then, with every mass set to 25 u, melted the middle of the stack at 5000 K, held it at 3200 K for 4.5 ps, cooled it to 1400 K in 9 ps and then to 100 K, and relaxed it. r²SCAN at 500 eV (PAW, Γ point, dipole correction) then relaxed it for up to 12 steps, towards 0.12 eV/Å. Atoms tagged 0 stayed where the potentials put them, and those tagged 2 moved as one body. The undoped stacks' and crystalline oxides' values were calculated beforehand in the DFT code, with the same PAW files. A threshold shift is the vacuum step of a blank, which is the same stack with a layer of HfO₂, less this stack's.", "check_against_measurements": "This method missed its check: for six elements, differences between mean shifts were 0.32 V off, where 0.25 was allowed and predicting no change gives 0.44. That supports a large change's direction, and not its size. The other quantities are unchecked. Measured with Al alone, in other stacks: +40 mV for each 10¹⁴/cm² (Suarez-Segovia et al., IEEE Electron Device Letters), and +0.12 V for 0.56 nm of its oxide (Zheng et al., IEEE Transactions on Electron Devices, 2022). No measured shift was compared for Te.", "limits": "There is no silicon channel, gate metal or fixed charge, and the layer was put at the interface by hand. The potentials have no explicit long-range electrostatics. PET-MAD's energies favour large dipoles more than r²SCAN's do, so it probably exaggerates differences between layers. The slab's free faces can set its gap. The melt's height is fixed by an assumed volume for each oxide, which the added thickness mostly repeats.", "note": "This is one small glass. Its step scatters from glass to glass by 0.6 to 1.2 V, depending on the layer, so only the mean of many is a prediction. A state's shares are as the DFT code divides it among the atoms, and another division would give other shares.", "zero_of_the_shifts": "The blank only adds HfO₂ to HfO₂, which should shift nothing, yet its vacuum step lies 0.26 ± 0.05 V from that of the stack with no layer, for an unknown cause. So the zero of these shifts is unsure by about that much, and those from the blank were mostly more negative than the measured ones. This layer's mean shift is negative from the blank and positive from the stack with no layer, so the calculation doesn't show which way it moves a threshold.", "threshold_shift_of_all_cells_V": {"mean": -0.056, "standard_error": 0.079, "cells": 127, "mean_from_the_stack_with_no_layer": 0.21}, "r2SCAN": {"vacuum_step_hafnia_less_silica_eV": -1.383, "slab_gap_eV": 3.54, "highest_filled_state_shares": {"Si": 0.04, "O": 0.95, "Hf": 0.0, "Al": 0.01, "Te": 0.0}, "lowest_empty_state_shares": {"Si": 0.0, "O": 0.46, "Hf": 0.26, "Al": 0.01, "Te": 0.27}, "threshold_shift_V": 0.986, "largest_force_left_eV_per_angstrom": 0.098, "dopants": {"Al": {"effective_coordination_number": 4.19, "oxygen_bond_angstrom": 1.787, "share_of_its_oxygens_on_Si": 0.55, "share_of_its_oxygens_on_Hf": 0.45}, "Te": {"effective_coordination_number": 4.09, "oxygen_bond_angstrom": 2.011, "share_of_its_oxygens_on_Si": 0.22, "share_of_its_oxygens_on_Hf": 0.89}}, "Si_O_Si_bridges": 40, "oxygens_on_one_Si": 16, "O_O_bonds": 0}, "structure_from_the_learned_potentials": {"cell_angstrom": [10.5, 10.5, 30.0], "elements": "Si O O Si Si Si Si O O Si Si O Si O O O O O O Si O O Si O O O O Si O Si O Si O O O O O O Si O O O Si O Si O Si Si O Si O Si Si O O Si O O O O O O O Si O Si O O O O O O O O O O Hf O O O O O O Hf Hf O Hf Hf Hf Hf O Hf O O Hf Hf Hf O O O O O O Hf Hf O O O O O O O Hf O O Hf O O O O O Hf O Hf O O O O O O O Hf O Hf O Hf Hf O O O Hf O Hf Hf O O Al O Al Al O Te O O O O Al Al O O Te O O O Al", "tags": "111001111100101010001101100110101000101010111000011100101001101101110101111211211211111112111211211121221121112122111221211122121221121121112211111111111111111111111", "positions_angstrom": [[7.808, 2.01, 12.317], [4.207, 4.433, 10.978], [3.433, 8.298, 12.285], [3.596, 3.694, 6.773], [5.059, 10.08, 8.593], [6.518, 5.922, 13.658], [1.487, 5.504, 12.906], [8.292, 0.685, 11.581], [0.036, 3.073, 15.492], [2.719, 8.135, 13.733], [6.963, 6.134, 8.36], [6.933, 4.547, 8.651], [9.202, 9.898, 11.166], [4.485, 0.013, 5.383], [5.396, 4.811, 13.326], [4.47, 0.942, 7.897], [3.038, 0.178, 11.987], [0.477, 1.61, 8.04], [4.698, 9.013, 7.445], [1.615, 8.083, 7.232], [2.787, 4.664, 13.376], [10.395, 5.942, 9.424], [4.222, 6.594, 6.726], [10.096, 3.815, 11.054], [7.605, 3.29, 11.206], [10.227, 4.294, 7.382], [6.672, 10.283, 8.76], [4.216, 9.609, 11.666], [3.724, 1.523, 17.599], [5.058, 1.201, 6.38], [8.865, 5.115, 16.146], [3.952, 9.093, 5.982], [9.963, 10.374, 9.831], [4.401, 7.62, 5.445], [2.312, 8.982, 6.023], [0.42, 6.954, 7.16], [10.183, 7.569, 17.731], [8.428, 6.353, 7.658], [4.202, 3.255, 9.826], [5.656, 6.439, 7.468], [10.3, 9.56, 12.283], [4.059, 3.789, 8.321], [2.894, 1.748, 11.874], [3.132, 2.144, 10.318], [7.114, 3.196, 9.566], [4.502, 2.638, 5.929], [7.608, 0.792, 7.861], [0.862, 3.185, 7.857], [8.03, 2.126, 8.732], [7.592, 7.16, 11.177], [3.905, 7.771, 14.788], [0.585, 4.761, 10.28], [9.959, 5.845, 7.899], [2.048, 3.235, 6.757], [8.208, 8.643, 11.025], [10.395, 0.1, 8.294], [6.8, 6.932, 9.76], [1.39, 3.783, 9.284], [3.802, 5.15, 6.125], [4.468, 9.617, 10.04], [5.501, 9.92, 12.537], [8.996, 0.065, 7.432], [1.638, 6.957, 13.544], [4.136, 4.153, 12.596], [0.916, 9.347, 8.033], [3.421, 0.873, 16.048], [5.665, 2.541, 9.829], [6.568, 7.049, 12.487], [6.688, 1.162, 6.545], [1.553, 5.543, 11.311], [2.917, 7.122, 7.641], [8.682, 6.031, 11.4], [4.093, 2.927, 20.302], [0.908, 5.048, 17.121], [9.706, 10.048, 19.803], [6.785, 0.344, 24.617], [6.6, 5.509, 17.009], [0.967, 0.841, 17.792], [8.715, 6.12, 22.977], [3.829, 7.802, 21.243], [2.189, 1.775, 15.482], [9.979, 4.08, 22.236], [4.926, 6.654, 17.705], [9.717, 5.661, 18.14], [0.923, 9.044, 17.087], [9.222, 7.741, 20.763], [0.234, 1.833, 13.962], [5.09, 6.953, 20.007], [0.28, 2.49, 21.222], [5.313, 5.92, 23.487], [5.964, 4.888, 19.146], [5.509, 2.425, 21.693], [7.466, 10.25, 18.516], [3.626, 9.512, 23.445], [5.95, 10.297, 19.804], [10.417, 6.016, 21.538], [7.652, 7.698, 22.271], [1.369, 3.653, 20.046], [3.071, 4.051, 17.715], [4.027, 0.277, 20.622], [6.697, 4.922, 24.461], [10.164, 3.017, 17.955], [0.417, 7.621, 22.741], [5.545, 9.963, 23.427], [2.719, 0.09, 19.014], [6.759, 8.456, 20.348], [7.459, 2.787, 22.527], [6.182, 6.278, 21.627], [4.542, 9.154, 18.785], [6.157, 1.919, 19.529], [2.037, 2.583, 22.362], [1.669, 9.204, 14.434], [2.789, 0.655, 22.19], [6.111, 7.991, 23.597], [5.731, 3.765, 16.713], [8.57, 8.557, 18.85], [1.612, 9.005, 18.911], [6.431, 0.376, 21.81], [4.671, 4.207, 22.464], [9.428, 9.771, 17.133], [3.559, 6.652, 23.989], [2.864, 4.179, 21.32], [7.815, 6.797, 18.14], [9.447, 1.054, 18.393], [8.594, 9.378, 22.888], [9.938, 0.912, 22.332], [3.563, 5.612, 19.863], [8.95, 2.507, 24.566], [4.614, 0.597, 15.092], [1.886, 5.746, 21.954], [4.506, 1.398, 23.013], [2.311, 5.893, 18.318], [8.99, 2.264, 20.038], [8.227, 1.036, 23.448], [2.576, 7.498, 17.047], [10.225, 9.45, 21.698], [8.352, 4.163, 23.662], [7.999, 4.041, 18.017], [1.546, 0.881, 20.463], [9.003, 5.187, 20.046], [2.509, 7.779, 22.745], [1.504, 9.71, 22.493], [1.447, 2.96, 17.05], [4.816, 3.212, 18.35], [6.661, 1.785, 13.367], [9.089, 2.678, 13.147], [9.004, 4.501, 12.208], [1.455, 2.11, 12.504], [9.046, 3.31, 16.534], [9.361, 5.947, 14.588], [4.039, 2.538, 12.734], [7.655, 3.828, 19.916], [9.683, 7.642, 14.66], [7.995, 5.159, 13.67], [0.74, 6.169, 19.538], [0.002, 5.055, 13.474], [10.461, 8.994, 13.889], [5.971, 0.282, 13.977], [6.39, 6.385, 15.217], [9.946, 0.106, 14.685], [4.359, 8.278, 16.623], [8.458, 1.639, 16.6], [7.112, 9.98, 15.018], [2.877, 9.934, 16.71], [8.496, 0.048, 15.765]]}, "structure_after_r2SCAN": {"cell_angstrom": [10.5, 10.5, 30.0], "elements": "Si O O Si Si Si Si O O Si Si O Si O O O O O O Si O O Si O O O O Si O Si O Si O O O O O O Si O O O Si O Si O Si Si O Si O Si Si O O Si O O O O O O O Si O Si O O O O O O O O O O Hf O O O O O O Hf Hf O Hf Hf Hf Hf O Hf O O Hf Hf Hf O O O O O O Hf Hf O O O O O O O Hf O O Hf O O O O O Hf O Hf O O O O O O O Hf O Hf O Hf Hf O O O Hf O Hf Hf O O Al O Al Al O Te O O O O Al Al O O Te O O O Al", "tags": "111001111100101010001101100110101000101010111000011100101001101101110101111211211211111112111211211121221121112122111221211122121221121121112211111111111111111111111", "positions_angstrom": [[7.879, 2.1, 12.287], [4.226, 4.477, 10.955], [3.409, 8.379, 12.307], [3.596, 3.694, 6.773], [5.059, 10.08, 8.593], [6.506, 6.04, 13.593], [1.498, 5.607, 12.858], [8.434, 0.742, 11.675], [0.128, 3.338, 15.392], [2.735, 8.208, 13.77], [6.963, 6.134, 8.36], [6.933, 4.547, 8.651], [9.251, 9.926, 11.162], [4.485, 0.013, 5.383], [5.364, 4.929, 13.322], [4.47, 0.942, 7.897], [3.078, 0.248, 12.037], [0.477, 1.61, 8.04], [4.698, 9.013, 7.445], [1.615, 8.083, 7.232], [2.761, 4.714, 13.331], [10.401, 5.963, 9.418], [4.222, 6.594, 6.726], [10.142, 3.892, 11.078], [7.666, 3.343, 11.156], [10.227, 4.294, 7.382], [6.672, 10.283, 8.76], [4.23, 9.66, 11.673], [3.892, 1.798, 17.45], [5.058, 1.201, 6.38], [8.937, 5.355, 16.043], [3.952, 9.093, 5.982], [9.971, 10.422, 9.827], [4.401, 7.62, 5.445], [2.312, 8.982, 6.023], [0.42, 6.954, 7.16], [10.34, 7.828, 17.571], [8.428, 6.353, 7.658], [4.232, 3.28, 9.821], [5.656, 6.439, 7.468], [10.392, 9.501, 12.201], [4.059, 3.789, 8.321], [2.923, 1.808, 11.855], [3.165, 2.166, 10.301], [7.127, 3.206, 9.55], [4.502, 2.638, 5.929], [7.608, 0.792, 7.861], [0.862, 3.185, 7.857], [8.03, 2.126, 8.732], [7.581, 7.246, 11.121], [3.957, 7.916, 14.785], [0.626, 4.803, 10.263], [9.959, 5.845, 7.899], [2.048, 3.235, 6.757], [8.187, 8.735, 11.001], [10.395, 0.1, 8.294], [6.788, 6.985, 9.721], [1.39, 3.783, 9.284], [3.802, 5.15, 6.125], [4.459, 9.647, 10.048], [5.533, 9.962, 12.525], [8.996, 0.065, 7.432], [1.682, 7.015, 13.58], [4.135, 4.226, 12.575], [0.916, 9.347, 8.033], [3.532, 1.143, 15.927], [5.687, 2.555, 9.852], [6.533, 7.132, 12.4], [6.688, 1.162, 6.545], [1.59, 5.643, 11.264], [2.917, 7.122, 7.641], [8.673, 6.122, 11.347], [4.246, 3.194, 20.186], [1.06, 5.357, 16.978], [9.817, 10.367, 19.684], [6.953, 0.645, 24.48], [6.746, 5.785, 16.915], [1.132, 1.253, 17.693], [8.883, 6.421, 22.84], [4.02, 8.061, 21.114], [2.299, 2.035, 15.353], [10.147, 4.381, 22.099], [5.141, 7.0, 17.627], [9.873, 5.925, 18.012], [1.092, 9.255, 16.903], [9.383, 8.042, 20.632], [0.284, 2.05, 13.909], [5.294, 7.188, 19.893], [0.458, 2.793, 21.099], [5.481, 6.222, 23.35], [6.099, 5.165, 19.032], [5.674, 2.723, 21.562], [7.603, 10.487, 18.336], [3.793, 9.813, 23.308], [6.107, 10.583, 19.651], [10.581, 6.312, 21.407], [7.82, 8.0, 22.134], [1.533, 3.97, 19.91], [3.211, 4.311, 17.599], [4.181, 0.545, 20.494], [6.865, 5.223, 24.324], [10.277, 3.365, 17.829], [0.585, 7.922, 22.604], [5.713, 10.264, 23.29], [2.855, 0.396, 18.867], [6.889, 8.744, 20.222], [7.627, 3.088, 22.391], [6.382, 6.539, 21.498], [4.672, 9.515, 18.597], [6.324, 2.199, 19.386], [2.205, 2.884, 22.225], [1.637, 9.223, 14.555], [2.957, 0.956, 22.053], [6.279, 8.292, 23.46], [5.865, 4.055, 16.593], [8.749, 8.837, 18.709], [1.698, 9.359, 18.769], [6.598, 0.677, 21.673], [4.839, 4.508, 22.327], [9.631, 10.065, 17.017], [3.726, 6.953, 23.852], [3.04, 4.481, 21.196], [7.986, 7.07, 18.037], [9.63, 1.359, 18.274], [8.762, 9.679, 22.752], [10.106, 1.213, 22.195], [3.732, 5.883, 19.742], [9.118, 2.808, 24.43], [4.705, 0.77, 14.982], [2.054, 6.047, 21.818], [4.673, 1.699, 22.877], [2.454, 6.137, 18.225], [9.156, 2.567, 19.914], [8.395, 1.337, 23.311], [2.77, 7.78, 17.047], [10.394, 9.76, 21.556], [8.519, 4.464, 23.525], [8.101, 4.289, 17.916], [1.691, 1.184, 20.345], [9.146, 5.464, 19.92], [2.676, 8.08, 22.608], [1.672, 10.011, 22.356], [1.561, 3.257, 16.918], [4.961, 3.478, 18.22], [6.671, 1.9, 13.265], [9.092, 2.837, 13.15], [9.008, 4.609, 12.164], [1.464, 2.186, 12.418], [9.141, 3.575, 16.427], [9.348, 6.128, 14.463], [4.045, 2.615, 12.727], [7.814, 4.107, 19.801], [9.619, 7.812, 14.569], [7.98, 5.274, 13.608], [0.873, 6.466, 19.409], [-0.015, 5.213, 13.387], [10.449, 9.134, 13.852], [6.049, 0.394, 13.897], [6.434, 6.602, 15.118], [9.999, 0.305, 14.546], [4.523, 8.574, 16.542], [8.592, 1.894, 16.491], [7.21, 10.175, 14.975], [2.984, 10.222, 16.604], [8.588, 0.287, 15.695]]}, "run_times": ["melt and quench of 2 cells with the learned potential PET-MAD, 64 runs (165 atoms): 1,908 to 4,987 s each on 4 vCPUs (AMD EPYC, Intel Xeon).", "r²SCAN relaxation, 128 runs (165 atoms): 108 to 736 s each on 16 vCPUs (AMD EPYC, Intel Xeon).", "HSE06 single point, 4 runs (165 atoms): 373 to 729 s each on 16 vCPUs (AMD EPYC, Intel Xeon)."]}